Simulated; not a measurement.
{"formula": "Cu4ScSe4", "space_group": "I-42m", "property": "Bader charges", "method": {"name": "r²SCAN, with Bader's analysis of the density", "program": "our DFT code", "known_error": "In our tests on over 100 crystals, our DFT code's and VASP's mean charges of an element differed by 0.01 e in the median, and by about 0.3 e at most, in perchlorates, where our DFT code's match a calculation with all the electrons."}, "notes": ["Sites are numbered by element in the order of the structure's list, and are given only where an element's atoms differ by 0.05 e or more.", "A Bader charge is not an oxidation state: in a salt it's usually smaller, and in an alloy it also counts how the atoms share the space.", "Our own script averages the atoms' charges, and gives any maximum of the density on a bond between two like atoms of a non-metal or metalloid to those atoms.", "Electrons between the atoms, as in an electride, count as an atom's unless the density has a maximum there."], "values": {"mean_charges_e": {"Cu": 0.38, "Sc": 1.62, "Se": -0.78}, "charges_of_unlike_sites_e": {"Cu1": 0.33, "Cu2": 0.42}, "mean_basin_volumes_Å3": {"Cu": 15.3, "Sc": 10.5, "Se": 27.8}}, "structure": {"cell": {"a": 5.667, "c": 11.398}, "sites": [["Cu", "4c", 0, 0.5, 0], ["Cu", "4e", 0, 0, 0.2459], ["Sc", "2a", 0, 0, 0], ["Se", "8i", 0.2418, 0.2418, 0.3718]], "relaxed_in": "r²SCAN", "starting_structure": "a calculated one from the Alexandria database"}, "ground_state": {"method": "r²SCAN", "program": "our DFT code", "energy_above_hull_meV_per_atom": 85, "magnetic_order": "none"}, "run_times": {"this_property": ["Our DFT code, r²SCAN single point with Bader charges (9 atoms, 432 k-points): 43 s on 4 vCPUs (Intel Xeon)."]}}